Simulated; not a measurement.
{"formula": "WPd5Au4", "space_group": "P4/mmm", "property": "electric field gradients and quadrupole couplings", "method": {"name": "r²SCAN", "program": "our DFT code", "known_error": "These runs use's own PAW data, which differ from the ground state's."}, "notes": ["The gradients are for atoms at rest. Vzz is the tensor's principal value of largest size. A coupling is the size of eQVzz/h, for the isotope's tabulated quadrupole moment Q (Stone, IAEA, INDC(NDS)-0833, 2021). A site's number counts its element's sites in the structure's order.", "Spin–orbit coupling is left out, which can move the gradients at and beside W and Au. In our tests it moved some heavy elements' by next to nothing, and Bi's in Bi₂Se₃ by over half.", "We haven't compared a gradient at W with measurement, so the known error doesn't cover it."], "caution": "Some of these results are doubtful; see the notes after them.", "structure": {"cell": {"a": 2.813, "c": 20.133}, "sites": [["W", "1a", 0, 0, 0], ["Pd", "1d", 0.5, 0.5, 0.5], ["Pd", "2h", 0.5, 0.5, 0.0928], ["Pd", "2h", 0.5, 0.5, 0.2982], ["Au", "2g", 0, 0, 0.1979], ["Au", "2g", 0, 0, 0.3993]], "relaxed_in": "r²SCAN", "starting_structure": "a calculated one from the Alexandria database"}, "values": {"sites": {"W": {"Vzz_1e21_V_per_m2": 6.96, "asymmetry": 0.0}, "Pd1": {"Vzz_1e21_V_per_m2": -2.09, "asymmetry": 0.0, "isotope": "105Pd", "quadrupole_coupling_size_MHz": 33.4, "highest_NQR_line_MHz": 10.0}, "Pd2": {"Vzz_1e21_V_per_m2": -0.66, "asymmetry": 0.0, "isotope": "105Pd", "quadrupole_coupling_size_MHz": 10.5, "highest_NQR_line_MHz": 3.14}, "Pd3": {"Vzz_1e21_V_per_m2": -1.88, "asymmetry": 0.0, "isotope": "105Pd", "quadrupole_coupling_size_MHz": 30.0, "highest_NQR_line_MHz": 9.0}, "Au1": {"Vzz_1e21_V_per_m2": 5.2, "asymmetry": 0.0, "Vzz_axis": "along c", "isotope": "197Au", "quadrupole_coupling_size_MHz": 68.8, "highest_NQR_line_MHz": 34.4}, "Au2": {"Vzz_1e21_V_per_m2": -0.62, "asymmetry": 0.0, "Vzz_axis": "along c", "isotope": "197Au", "quadrupole_coupling_size_MHz": 8.23, "highest_NQR_line_MHz": 4.12}}}, "ground_state": {"method": "r²SCAN", "program": "our DFT code", "energy_above_hull_meV_per_atom": 22, "magnetic_order": "none"}, "notes_on_the_results": {"notes": ["By Löwdin's projections in our DFT code, Au1's d orbitals hold 9.73 electrons, and dxy + dx²−y² − (dxz + dyz)/2 − dz² is 0.00, with z along the axis of Vzz; Au2's d orbitals hold 9.73 electrons, and dxy + dx²−y² − (dxz + dyz)/2 − dz² is −0.01, with z along the axis of Vzz. These counts move charge from anions to cations, so they compare only between sites with like neighbours, and to about 0.03 electron. A positive imbalance makes Vzz more positive, but uneven p orbitals, which aren't counted, often outweigh it.", "The gradient at Pd1, Pd2 and Pd3 is what is left of large parts that cancel. In our repeats of gradients over 0.3 × 10²¹ V/m² that passed our other checks, our DFT code's and VASP's sizes differed by over a quarter at 3 of 36 sites of Pd.", "The gradient at Au1 and Au2 is less sure than the known error says. Those of linear gold(I) were 11 to 38% too small, and those of square-planar gold(III) up to 1.9 mm/s off, most of all where the measured one is near zero.", "At W, Pd1, Pd2 and Pd3, a coarser mesh of k-points may change the gradient by up to a quarter, or by 0.04 × 10²¹ V/m² where it is small."]}, "run_times": {"this_property": ["Our DFT code, r²SCAN single point with electric field gradients (10 atoms, 2,646 k-points): 3.0 min on 4 vCPUs (Intel Xeon).", "Our DFT code, r²SCAN single point with electric field gradients on a coarser k-mesh as a check (10 atoms, 1,156 k-points): 38 s on 4 vCPUs (Intel Xeon).", "Our DFT code, r²SCAN single point (10 atoms, 676 k-points): 38 s on 4 vCPUs (Intel Xeon).", "Together these used 17 vCPU-minutes."]}}